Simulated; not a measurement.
{"formula": "SrCo(SO4)2", "space_group": "R-3", "property": "orbital make-up of the electronic states", "method": {"name": "r²SCAN+U (U = 2.3 eV on Co), with Löwdin's projections of the states", "program": "our DFT code", "known_error": "In our tests on eleven compounds of Cr to Ni, VASP's U, which acts on other orbitals than our DFT code's, gave the d states 1 to 9 points more of the valence edge, in one made the lowest empty state another band's, and moved the d states' centre up by up to 0.4 eV and the anion's p down by up to 0.6 in the five where those were compared, while another choice of orbitals often changes a share by 10 to 60% of itself."}, "notes": ["Our DFT code projects the states on free atoms' orbitals, made orthogonal by Löwdin's method, and our own script averages over energy, so counts and shares are approximate.", "A shell's centre is the mean energy of the middle 80% of its filled states, over all its element's atoms, and its marks are the means around their 10% and 90% points. Its count includes its share of the bonds, so a formally empty shell has one too.", "What a shell has below the lowest energy that is counted, as in the 2s bands of N, O and F, is left out, so its count can be short.", "Energies are from the valence-band top, and states are counted down to −12 eV. A shell may have gaps between its marks, so its centre is a mean and needn't be a level. Weight in a distant band can pull a mark far out, and the centre too.", "The U lowers the filled states of the shell that it acts on and raises the empty ones, so these figures depend on its size.", "The shares of the highest filled and the lowest empty state are means over any states that are degenerate with them. Those within 0.3 eV can differ, since a flatter band nearby can outweigh that state.", "The rest of the states lies in shells that aren't named, such as most elements' outer s, or in no orbital, as between the atoms. Most metals' empty p shells aren't projected on, so their neighbours' counts and shares take in part of that weight.", "The empty d shell of Sr is projected on for the shares, and not for the counts.", "The d shell of Sr is wide enough to take in part of the neighbours' states, so its weight in the filled states can be too high.", "The remaining notes are on the crystal's structure and ground state.", "In our tests on oxides, the gap in r²SCAN with a U missed measured ones by 0.5 eV on average, and was about as often too wide as too narrow.", "r²SCAN+U can choose the wrong magnetic order, or give one to a crystal that really has none."], "caution": "The crystal's structure or ground state is in some doubt; see the notes after the results.", "values": {"filled_shells": {"Co 3d": {"electrons_per_atom": 7.2, "centre_eV": -2.16, "lower_mark_eV": -5.0, "upper_mark_eV": -0.2}, "S 3p": {"electrons_per_atom": 1.2, "centre_eV": -6.73, "lower_mark_eV": -7.4, "upper_mark_eV": -4.2}, "O 2p": {"electrons_per_atom": 4.9, "centre_eV": -3.49, "lower_mark_eV": -7.4, "upper_mark_eV": -1.0}}, "shares_within_0.3_eV_of_the_valence_band_top_percent": {"Co 3d": 71, "O 2p": 28, "the rest": 1}, "shares_within_0.3_eV_of_the_conduction_band_bottom_percent": {"Co 3d": 95, "O 2p": 3, "S 3p": 1, "the rest": 1}, "shares_of_the_highest_filled_state_percent": {"Co 3d": 68, "O 2p": 31, "the rest": 1}, "shares_of_the_lowest_empty_state_percent": {"Co 3d": 95, "O 2p": 3, "the rest": 1}, "other_spins_edge_below_the_valence_band_top_eV": 0.22, "other_spins_edge_above_the_conduction_band_bottom_eV": 2.01, "top_and_bottom_have_opposite_spins": false}, "structure": {"cell": {"a": 4.8, "c": 21.202}, "sites": [["Sr", "3a", 0, 0, 0], ["Co", "3b", 0, 0, 0.5], ["S", "6c", 0, 0, 0.247], ["O", "6c", 0, 0, 0.317], ["O", "18f", 0.0037, 0.2957, 0.2258]], "relaxed_in": "r²SCAN+U (U = 2.3 eV on Co)", "starting_structure": "a calculated one from the Alexandria database"}, "ground_state": {"method": "r²SCAN+U", "program": "our DFT code", "energy_above_hull_meV_per_atom": 24, "magnetic_order": "ferromagnetic", "kind_of_order_is_decided_in_this_method": false}, "notes_on_the_results": {"notes": ["The remaining notes are on the crystal's structure and ground state.", "The magnetic order is undecided, since the lowest states are too close to rank with confidence.", "The electrons with a U may settle in several states, and this is the lowest that a search found in this cell."]}, "run_times": {"this_property": ["Our DFT code, r²SCAN+U single point with density of states, 2 runs (12 atoms, 6×6×6 k-mesh, 14×14×14 k-mesh for the density of states, spin-polarised): 45 to 50 s each on 16 vCPUs (AMD EPYC).", "Of these, the runs added for the analysis of the shells (methods run: r²SCAN+U) used 12 vCPU-minutes.", "Of these, the runs added for the analysis of the band edges (methods run: r²SCAN+U) used 13 vCPU-minutes.", "A calculation may also rest on runs that weren't added for it."]}}